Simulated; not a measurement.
{"material": "amorphous La₀.₇Si₀.₃O₁.₆₅ on GaN", "family": "amorphous insulators on GaN and silicon carbide", "design": {"channel": "GaN", "host": "La", "guest": "Si", "share": 0.3, "nitrogen": 0}, "what": "one cell of amorphous La₀.₇Si₀.₃O₁.₆₅", "formula": "La26O61Si11", "method": "Quenched from the melt with the learned potential PET-MAD, which also gave the vibrations, and relaxed with its cell in r²SCAN (our DFT code). The gap with vibrations is from one snapshot, so its difference from the gap at rest is noisy. A gap is at Γ. It passes over one filled level for every 20 anions, and up to as many empty ones that are spread over fewer than ten atoms. The optical permittivity is from r²SCAN in VASP.", "check_against_measurements": {"summary": "Barriers for holes were compared with 18 photoemission values from three groups, mostly of simple oxides on GaN. A change of insulator within one group's values was 0.63 eV off, against 1.03 eV for predicting no change, but among the metal oxides alone it was hardly better than predicting no change. Barriers for electrons failed the same check (1.6 eV off, no better than no change), and oxynitrides, the interface's own dipole and the other properties are unchecked.", "properties": {"barrier for holes": {"bar": "missed, with an error in a change of 0.63 eV, where 0.5 was allowed and predicting no change gives 1.03", "least_change_taken_as_resolved": "0.65 eV"}}, "failed": {"barrier for electrons": "an error in a change of 1.63 eV, against a bar of 0.50 and 1.60 for predicting no change"}}, "known_limit": "Against 12 measured cases on GaN and SiC, ten of this method's conduction edges were within about 0.8 eV, as often high as low. MgO's was about 3 eV too low, and that of an oxide of Al and Ti 1.5 eV too high. So a change in the barrier for electrons between insulators was no better than predicting none.", "caveats": ["By our own rule, a cell is partly crystallised if its cations' strongest Bragg peak is over half a perfect crystal's. Glassy ones have 0.15 to 0.4 of it, and some lie between.", "The hybrid's gaps of these glasses can miss those of real films by about 2 eV either way. Silica's is 9.9 eV against a measured 8.9 (Afanas'ev and Stesmans, 2000), and MgO's barriers on GaN are 2.3 eV for holes and 0.1 for electrons, against a measured 1.2 and 2.8 (Supardan and colleagues, 2019)."], "quench_ps": 14.7, "partly_crystallised": false, "density_g_cm3": 5.3, "optical_permittivity_zz": 3.61, "gap_ev": {"r2scan": 4.364, "hse06": 5.44, "dielectric_dependent_pbe0": 6.426, "dielectric_dependent_pbe0_with_vibrations": 5.836}, "cations": {"La": {"anions_around": 7.115, "median_bond_angstrom": 2.534}, "Si": {"anions_around": 4.0, "median_bond_angstrom": 1.631}}, "largest_force_left_ev_angstrom": 0.035, "structure_from_learned_potential": {"lattice_angstrom": [[11.534, 0.0, 0.0], [0.0, 11.534, 0.0], [0.0, 0.0, 11.534]], "sites_fractional": [["La", 0.6461, 0.68, 0.3893], ["La", 0.3081, 0.7887, 0.2208], ["La", 0.8021, 0.574, 0.1221], ["Si", 0.3139, 0.9107, 0.8933], ["Si", 0.969, 0.3307, 0.287], ["O", 0.2656, 0.9237, 0.5942], ["O", 0.6348, 0.9359, 0.0575], ["La", 0.8016, 0.0699, 0.8731], ["O", 0.0047, 0.5759, 0.0439], ["O", 0.8616, 0.8903, 0.5741], ["O", 0.4946, 0.7598, 0.0913], ["O", 0.281, 0.6235, 0.1155], ["O", 0.9104, 0.2519, 0.6691], ["La", 0.536, 0.0248, 0.3939], ["O", 0.1287, 0.6403, 0.379], ["O", 0.0801, 0.8348, 0.2025], ["O", 0.421, 0.2932, 0.7229], ["O", 0.9258, 0.2458, 0.9733], ["Si", 0.5477, 0.8742, 0.1523], ["O", 0.4919, 0.0936, 0.5769], ["Si", 0.3031, 0.3457, 0.0542], ["O", 0.4525, 0.6667, 0.306], ["La", 0.9514, 0.7597, 0.3988], ["O", 0.7428, 0.141, 0.0759], ["La", 0.2843, 0.236, 0.3168], ["O", 0.0764, 0.1091, 0.598], ["La", 0.0826, 0.9137, 0.689], ["La", 0.589, 0.4027, 0.8955], ["O", 0.4444, 0.964, 0.1857], ["O", 0.6543, 0.51, 0.2712], ["O", 0.4021, 0.4185, 0.9828], ["O", 0.6166, 0.57, 0.0038], ["O", 0.0914, 0.497, 0.5595], ["O", 0.7299, 0.0845, 0.3422], ["O", 0.9614, 0.9836, 0.3283], ["Si", 0.8265, 0.255, 0.0718], ["La", 0.8019, 0.9661, 0.1908], ["O", 0.1289, 0.2711, 0.7598], ["O", 0.7462, 0.3691, 0.062], ["O", 0.1502, 0.061, 0.2004], ["La", 0.8635, 0.6965, 0.7079], ["O", 0.4274, 0.9846, 0.9279], ["O", 0.9443, 0.2888, 0.4164], ["O", 0.7384, 0.0648, 0.6415], ["La", 0.3165, 0.6308, 0.9138], ["La", 0.3101, 0.1473, 0.64], ["La", 0.63, 0.762, 0.9194], ["La", 0.8742, 0.1141, 0.4867], ["O", 0.0083, 0.7902, 0.8153], ["O", 0.6287, 0.8686, 0.5528], ["La", 0.0093, 0.7874, 0.0078], ["O", 0.7374, 0.8859, 0.7693], ["O", 0.8858, 0.2487, 0.2027], ["O", 0.6463, 0.4401, 0.6963], ["O", 0.2487, 0.8356, 0.9955], ["O", 0.8974, 0.5099, 0.7484], ["La", 0.8782, 0.432, 0.5601], ["La", 0.4213, 0.7682, 0.6093], ["Si", 0.2786, 0.9428, 0.4568], ["O", 0.8205, 0.7331, 0.2559], ["O", 0.0606, 0.7285, 0.5769], ["O", 0.1622, 0.9105, 0.3852], ["O", 0.385, 0.8601, 0.4195], ["O", 0.6378, 0.1999, 0.8689], ["La", 0.6067, 0.2313, 0.6552], ["Si", 0.0287, 0.1873, 0.7068], ["La", 0.6775, 0.2967, 0.3034], ["Si", 0.0875, 0.9589, 0.2694], ["O", 0.103, 0.318, 0.2543], ["O", 0.2164, 0.9993, 0.8383], ["O", 0.3209, 0.206, 0.0519], ["O", 0.9291, 0.4635, 0.2653], ["O", 0.2737, 0.6359, 0.5669], ["O", 0.7184, 0.2906, 0.4915], ["O", 0.6234, 0.8618, 0.2703], ["O", 0.8271, 0.6311, 0.5075], ["O", 0.4583, 0.5597, 0.7609], ["La", 0.5094, 0.1181, 0.0433], ["La", 0.4792, 0.5411, 0.167], ["La", 0.2866, 0.4385, 0.6531], ["Si", 0.579, 0.5623, 0.6825], ["O", 0.3586, 0.8078, 0.8021], ["O", 0.6569, 0.6633, 0.7416], ["O", 0.2887, 0.2997, 0.5039], ["O", 0.9944, 0.0863, 0.8035], ["O", 0.9439, 0.9908, 0.0271], ["O", 0.3147, 0.0722, 0.4268], ["La", 0.1068, 0.12, 0.9942], ["La", 0.1294, 0.5166, 0.1959], ["O", 0.5063, 0.2031, 0.269], ["La", 0.0293, 0.4376, 0.8769], ["O", 0.8088, 0.7391, 0.9886], ["Si", 0.7325, 0.9234, 0.6314], ["Si", 0.1402, 0.623, 0.5212], ["O", 0.3211, 0.395, 0.188], ["O", 0.1922, 0.532, 0.8146], ["O", 0.1703, 0.3713, 0.0187], ["O", 0.5415, 0.6016, 0.5537]]}, "structure_after_r2scan": {"lattice_angstrom": [[11.386, -0.056, 0.076], [-0.056, 11.932, -0.074], [0.076, -0.074, 11.292]], "sites_fractional": [["La", 0.6466, 0.6735, 0.3958], ["La", 0.304, 0.7857, 0.2284], ["La", 0.8071, 0.5663, 0.123], ["Si", 0.2986, 0.9023, 0.9045], ["Si", 0.9755, 0.3205, 0.2745], ["O", 0.2691, 0.9368, 0.6081], ["O", 0.6334, 0.9363, 0.0456], ["La", 0.779, 0.0606, 0.8746], ["O", 0.0164, 0.5729, 0.0414], ["O", 0.8601, 0.8795, 0.5777], ["O", 0.4957, 0.7622, 0.0934], ["O", 0.2892, 0.6225, 0.1214], ["O", 0.9226, 0.2583, 0.6665], ["La", 0.5292, 0.0272, 0.3916], ["O", 0.1417, 0.6647, 0.3606], ["O", 0.0739, 0.8439, 0.2091], ["O", 0.429, 0.3123, 0.7063], ["O", 0.9241, 0.2384, 0.975], ["Si", 0.5481, 0.8781, 0.148], ["O", 0.4957, 0.1139, 0.5723], ["Si", 0.3141, 0.3439, 0.0667], ["O", 0.4593, 0.6703, 0.3163], ["La", 0.947, 0.765, 0.3979], ["O", 0.7263, 0.1483, 0.0783], ["La", 0.2581, 0.2289, 0.3133], ["O", 0.0815, 0.1082, 0.602], ["La", 0.0742, 0.9132, 0.6865], ["La", 0.6046, 0.4, 0.9012], ["O", 0.4418, 0.9618, 0.1871], ["O", 0.6496, 0.5053, 0.2786], ["O", 0.4516, 0.3536, 0.0234], ["O", 0.6224, 0.5663, 0.0134], ["O", 0.1148, 0.5068, 0.5206], ["O", 0.7208, 0.0958, 0.3471], ["O", 0.9488, 0.9834, 0.3367], ["Si", 0.8211, 0.2517, 0.0721], ["La", 0.7939, 0.984, 0.1926], ["O", 0.1241, 0.2401, 0.7944], ["O", 0.7514, 0.3683, 0.066], ["O", 0.1398, 0.0645, 0.2134], ["La", 0.8698, 0.6841, 0.7096], ["O", 0.3981, 0.9939, 0.9375], ["O", 0.997, 0.2719, 0.4044], ["O", 0.7391, 0.0597, 0.6374], ["La", 0.2952, 0.6276, 0.909], ["La", 0.3102, 0.1664, 0.6392], ["La", 0.63, 0.7506, 0.9208], ["La", 0.8768, 0.1269, 0.4843], ["O", 0.0166, 0.7808, 0.814], ["O", 0.6227, 0.871, 0.551], ["La", 0.0039, 0.7898, 0.0095], ["O", 0.7239, 0.8876, 0.7722], ["O", 0.8729, 0.2426, 0.2096], ["O", 0.6515, 0.4506, 0.7008], ["O", 0.2425, 0.8205, 0.0075], ["O", 0.9242, 0.5054, 0.7338], ["La", 0.9092, 0.4343, 0.5369], ["La", 0.4268, 0.7824, 0.6118], ["Si", 0.2732, 0.9521, 0.4666], ["O", 0.8164, 0.7141, 0.259], ["O", 0.0589, 0.7253, 0.57], ["O", 0.1502, 0.9197, 0.4022], ["O", 0.3774, 0.8695, 0.4228], ["O", 0.641, 0.2043, 0.8574], ["La", 0.6174, 0.2413, 0.6496], ["Si", 0.0239, 0.1771, 0.7146], ["La", 0.6648, 0.299, 0.2984], ["Si", 0.0797, 0.9623, 0.2806], ["O", 0.0935, 0.3138, 0.1956], ["O", 0.1858, 0.9749, 0.8581], ["O", 0.2863, 0.2096, 0.0678], ["O", 0.9305, 0.4492, 0.2818], ["O", 0.2806, 0.6594, 0.5568], ["O", 0.7462, 0.2986, 0.4803], ["O", 0.6284, 0.869, 0.2662], ["O", 0.8318, 0.6229, 0.5066], ["O", 0.4671, 0.5629, 0.7918], ["La", 0.4869, 0.1251, 0.0522], ["La", 0.4783, 0.5447, 0.1718], ["La", 0.3183, 0.4613, 0.618], ["Si", 0.5759, 0.5641, 0.6916], ["O", 0.3553, 0.8085, 0.8092], ["O", 0.654, 0.6738, 0.7258], ["O", 0.2825, 0.3039, 0.5001], ["O", 0.9705, 0.0741, 0.7962], ["O", 0.931, 0.9856, 0.0312], ["O", 0.3085, 0.0769, 0.4306], ["La", 0.0951, 0.113, 0.9943], ["La", 0.1344, 0.5157, 0.1955], ["O", 0.4946, 0.1954, 0.2628], ["La", 0.0464, 0.4265, 0.8667], ["O", 0.814, 0.7191, 0.9739], ["Si", 0.7308, 0.9215, 0.6312], ["Si", 0.1502, 0.6376, 0.5043], ["O", 0.3192, 0.396, 0.204], ["O", 0.1985, 0.5217, 0.7804], ["O", 0.2234, 0.4215, 0.9981], ["O", 0.5162, 0.5865, 0.5646]]}, "run_times": ["r²SCAN and HSE06 on the channel's crystal in our DFT code (4 atoms): 11 s on 16 vCPUs (Intel Xeon).", "melt, quench and vibrations of the glass with PET-MAD, 6 runs (98 atoms): 1,743 to 2,119 s each on 4 vCPUs (AMD EPYC).", "r²SCAN relaxation of the glass in our DFT code, 6 runs (98 atoms): 202 to 848 s each on 16 vCPUs (AMD EPYC, Intel Xeon).", "levels of the glass in our DFT code, once with HSE06 and twice with dielectric-dependent PBE0, 6 runs (98 atoms): 207 to 514 s each on 16 vCPUs (AMD EPYC).", "melt and quench of the insulator on the channel with PET-MAD, 10 runs (283 atoms): 1,240 to 1,668 s each on 16 vCPUs (AMD EPYC).", "r²SCAN relaxation of the stack in our DFT code, 10 runs (373 atoms): 466 to 1,004 s each on 16 vCPUs (AMD EPYC, Intel Xeon)."]}